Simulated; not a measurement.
{"formula": "Ca3Rh8In", "space_group": "R3m", "property": "optical response and colour of a metal", "method": {"name": "r²SCAN", "program": "dft", "known_error": "In our tests on 21 metals, its reflectance near 633 nm missed the measured one by 4 percentage points in the median, but by 19 to 28 in copper, TiN and AuAl₂, and in an earlier test by 38 in VN."}, "notes": ["The spectrum is that of independent particles, without local fields or spin–orbit coupling. The free electrons' damping isn't calculated, but taken as 0.1 eV. The transitions between bands are smeared by 0.1 eV, and their lifetimes, which would smooth peaks and dips, are left out.", "A reflectance is a flat surface's at normal incidence, and the colour is that of its mirror reflection in daylight. They and ε are means over polarisations. The film is free-standing and has that mean ε, and the sunlight is AM1.5G. The sphere is far smaller than the wavelength, and a value for a range is a mean over photon energy.", "The lowest plasmon is taken as the first energy at which ε₁ rises through zero with an ε₂ under 2, or under 5 if that zero is sharp. The strongest peak of energy loss can lie far higher. Over 8 eV ε₁ often grazes zero, so the plasmon can be many eV wide, and another zero could have counted. Its energy hasn't been tested against measurement."], "structure": {"cell": {"a": 5.27, "c": 25.792}, "sites": [["Ca", "3a", 0, 0, 0], ["Ca", "3a", 0, 0, 0.1257], ["Ca", "3a", 0, 0, 0.5014], ["Rh", "3a", 0, 0, 0.3129], ["Rh", "3a", 0, 0, 0.8128], ["Rh", "9b", 0.1658, 0.8342, 0.8979], ["Rh", "9b", 0.1676, 0.8324, 0.3949], ["In", "3a", 0, 0, 0.6259]], "relaxed_in": "r²SCAN", "starting_structure": "a calculated one from the Alexandria database"}, "values": {"unscreened_plasma_energy_of_free_electrons_eV": 4.19, "least_unscreened_plasma_energy_over_polarisations_eV": 3.99, "polarisation_of_plasmon_and_onset": "none, as they are those of the mean ε", "lowest_plasmon_eV": 10.03, "interband_onset_eV": null, "reflectance_percent": {"450 nm": 64, "550 nm": 66, "633 nm": 69, "650 nm": 69}, "permittivity_at_633_nm": {"ε1": -13, "ε2": 22}, "interband_ε2": {"0.5 eV": 89, "0.75 eV": 67, "1 eV": 49, "1.25 eV": 53, "1.5 eV": 40, "2 eV": 21, "3 eV": 10, "5 eV": 6.1}, "plasmonic_quality_−ε1/ε2_at_633_nm": 0.61, "colour_CIELAB": {"L*": 85, "a*": 1, "b*": 2, "C*": 3}, "sunlight_absorbed_by_an_opaque_piece_percent": 30, "daylight_through_a_10_nm_film_percent": 21, "width_of_hyperbolic_range_eV": 0.0, "absorption_of_a_small_sphere_in_water_um2_per_um3": {"400 to 700 nm": 15, "700 to 1350 nm": 3.1}, "mean_interband_ε2_from_800_to_2500_nm": 57}, "ground_state": {"method": "r²SCAN", "program": "dft", "energy_above_hull_meV_per_atom": 45, "magnetic_order": "none"}, "notes_on_the_results": {"notes": ["The free electrons' plasma energy is 4.19 eV (4.3 across c and 4.0 along c). With the transitions between bands, the lowest plasmon lies at 10.03 eV, where the mean ε₁ rises through zero and ε₂, with the free electrons' part, is 1.0.", "The mean ε₂ of the transitions between bands is already over 1 at 0.3 eV, the lowest energy that is looked at, so no onset is given. A clear window, in which it stays under 1 just above the plasmon, is looked for only where the plasmon lies under 5 eV.", "The absorption of a small sphere of it in water has no strong, clear peak between 0.5 and 5 eV, but rises to 85 μm² per μm³ by 5 eV. The sphere's plasmon needs ε₁ near −3.5 and a small ε₂."]}, "run_times": {"this_property": ["r²SCAN single point with independent-particle optics (12 atoms, 256 k-points, 209 bands, k·p interpolation between the k-points): 2.6 min on 4 vCPUs (AMD EPYC)."]}}